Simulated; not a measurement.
{"formula": "Rb3Ce2HoS6", "space_group": "C2/m", "property": "relaxed structure and formation energy", "method": {"name": "r²SCAN+rVV10", "program": "our DFT code", "known_error": "On compounds with a large volume per atom in our tests, it missed measured formation enthalpies by 0.06 eV per atom and volumes by 1.7% on average. Its competing phases and elements may have used any of our builds. Put on one zero, their energies agreed within 0.13 meV per atom in nine of ten, but about one magnetic run in fifty ended in another state."}, "notes": ["A learned potential took the relaxation's first steps, and DFT finished it. No distortion of lower symmetry was looked for, except any that an order of spins or orbitals brings, so the crystal may be unstable against one.", "The hull is built from a list of measured and predicted phases of these elements, in the same method. Most of those were relaxed by a learned potential and then loosely by DFT, which in a few left the potential's cell as it was.", "A label such as Rb1 counts that element's sites, in the structure's order.", "The formation energy is relative to bcc Rb, fcc Ce, hcp Ho (taken without spin, though weak 5d moments would lower that metal by about 20 meV per atom in r²SCAN with 4f frozen) and orthorhombic S₈.", "Our list of phases has no other structure of this formula, so none was compared.", "Ho is calculated as trivalent, with its 4f electrons held in the core, so their moment and levels are left out. Its PAW file is pslibrary's, regenerated with an added f projector that was set by agreement with VASP.", "Holding 4f in the core leaves false steps in formation energy from one lanthanide to the next. The energy above the hull mostly cancels these steps. r²SCAN leaves the 4f electron of trivalent Ce at the Fermi level, which can make an insulator a metal. A partly filled 4f shell has several states in r²SCAN, and a calculation can end in one that is up to 0.1 eV per atom above the lowest. A frozen 4f shell overstates the lanthanides' contraction. In our r²SCAN tests against measured cells, insulators' volumes were typically 2% too large with Pr or Nd and 1 to 2% too small with Dy to Tm, against 0.5% too large with Y, La or Lu.", "Beside the open 4f shell of trivalent Ce, Eu or Yb, the gap in r²SCAN+rVV10 usually opens at the 4f levels, and was 4 to 8 times too narrow in our tests on five oxides.", "r²SCAN+rVV10 can choose the wrong magnetic order, or give one to a crystal that really has none.", "The moment on Ce is the spin alone, without the orbital moment, which opposes the spin and is usually larger."], "caution": "Some of these results are doubtful; see the notes after them.", "values": {"formation_energy_eV_per_atom": -2.14, "energy_above_hull_meV_per_atom": 6, "band_gap_eV": 0.76, "gap_is_direct": false, "least_direct_gap_eV": 0.79, "density_g_per_cm3": 4.33, "volume_Å3_per_atom": 28.59, "magnetic_order_without_the_4f_moments_of_Ho": "ferromagnetic", "kind_of_order_is_decided_in_this_method": false, "net_moment_without_the_4f_moments_of_Ho_μB_per_formula_unit": 2.0, "dimensions_of_bonding": 3, "is_polar": false, "nearest_neighbours_Å": {"Ho–S": 2.76, "Ce–S": 2.87, "Rb–S": 3.3}, "neighbours": {"Rb1": "6 S (4 at 3.30 and 2 at 3.39 Å) [RbS₆ octahedron, angles 75 to 105°]", "Rb2": "6 S (4 at 3.31 and 2 at 3.38 Å) [RbS₆ octahedron, angles 75 to 103°]", "Ce": "6 S at 2.87 Å [CeS₆ octahedron, angles 83 to 95°]", "Ho": "6 S (4 at 2.76 and 2 at 2.77 Å) [HoS₆ octahedron, angles 87 to 93°]", "S1": "1 Ho at 2.77 Å, 2 Ce at 2.87 Å and 3 Rb (2 at 3.31 and 1 at 3.39 Å)", "S2": "1 Ho at 2.76 Å, 2 Ce at 2.87 Å and 3 Rb (1 at 3.30, 1 at 3.31 and 1 at 3.38 Å)"}, "lowest_mixture_of_other_formulas": [{"formula": "RbCeS2", "space_group": "R-3m", "share_of_atoms": 0.667, "formation_energy_eV_per_atom": -2.128, "structure_is_from": "the Materials Project"}, {"formula": "RbHoS2", "space_group": "R-3m", "share_of_atoms": 0.333, "formation_energy_eV_per_atom": -2.183, "structure_is_from": "the Materials Project"}], "energy_above_that_mixture_meV_per_atom": 6}, "structure": {"cell": {"a": 7.218, "b": 12.501, "c": 7.976, "beta": 107.56}, "sites": [["Rb", "2a", 0, 0, 0], ["Rb", "4g", 0, 0.3318, 0], ["Ce", "4h", 0, 0.1665, 0.5], ["Ho", "2d", 0, 0.5, 0.5], ["S", "4i", 0.2439, 0, 0.6972], ["S", "8j", 0.2266, 0.339, 0.6966]], "relaxed_in": "r²SCAN+rVV10", "before_relaxation": {"source": "a calculated one from the Alexandria database", "space_group": "C2/m", "cell": {"a": 7.256, "b": 12.568, "c": 8.048, "beta": 107.5}, "sites": [["Rb", "2a", 0, 0, 0], ["Rb", "4g", 0, 0.3328, 0], ["Ce", "4h", 0, 0.1666, 0.5], ["Ho", "2d", 0, 0.5, 0.5], ["S", "4i", 0.2406, 0, 0.6942], ["S", "8j", 0.2268, 0.3379, 0.694]]}}, "notes_on_the_results": {"notes": ["Another state ties with parallel spins, which are shown by convention.", "Through its 6 S, Ce shares edges with 3 Ce and 3 Ho. Through its 6 S, Ho shares edges with 6 Ce. That count leaves out Rb.", "The magnetic order is undecided, since the lowest states are too close to rank with confidence.", "The gap depends on the order: in r²SCAN+rVV10 and on the same k-points, another state, with opposed spins and no net moment, has a gap that is 0.10 eV wider.", "The band gap is indirect, from the zone-boundary point k = (0, 0, 0.5) to the zone-boundary point k = (0, 1, 0). Both edges of the gap belong to the majority spin. The least direct gap within one spin lies at the zone-boundary point k = (0, 1, 0). Here k is in the reciprocal axes of the conventional cell."]}, "run_times": {"relaxation_and_ground_state": ["The learned potential PET-OMat, first guess at the structure, which DFT may not use (12 atoms): 11 s on 4 vCPUs (AMD EPYC).", "Our DFT code, r²SCAN+rVV10 single point (12 atoms, 30 k-points, spin-polarised): 47 s on 4 vCPUs (AMD EPYC).", "Our DFT code, r²SCAN+rVV10 single point, 12 runs (spin-polarised): from 13 s (12 atoms, 4×4×4 k-mesh, light settings) to 3.4 min (24 atoms, 60 k-points) on 16 vCPUs, summing to 9.7 min.", "Our DFT code, r²SCAN+rVV10 relaxation (12 atoms, 4×4×4 k-mesh, spin-polarised, 5 steps): 79 s on 16 vCPUs (AMD EPYC).", "Our DFT code, r²SCAN+rVV10 single point (12 atoms, 63 k-points, light settings): 7 s on 4 vCPUs (AMD EPYC).", "Our DFT code, r²SCAN+rVV10 single point, 5 runs (24 atoms, 32 k-points, spin-polarised, light settings): 10 to 19 s each on 16 vCPUs (AMD EPYC), summing to 76 s.", "Our DFT code, r²SCAN+rVV10 single point with band energies, 2 runs (12 atoms, 120 k-points, spin-polarised): 39 s (bands at 48 k-points) and 53 s (bands at 136 k-points) on 16 vCPUs (AMD EPYC).", "Together these used 3.7 vCPU-hours."]}}